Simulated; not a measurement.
{"formula": "Tl2MnF4", "space_group": "I4/mmm", "property": "magnetic ordering temperature, exchange couplings and magnons", "method": {"name": "r²SCAN+U (U = 1.7 eV on Mn) fit to collinear orders' energies, with a classical Monte Carlo", "program": "The DFT code and UppASD 6.0.2", "known_error": "On oxides and fluorides with a U it was mostly too low, and came within a quarter of the measured ordering temperature for 7 of 9 in our first test but only 1 of 11 in a second, where it gave 0.1 to 2 times the measured one, and it was far too high for a ferromagnetic iodide."}, "notes": ["The couplings are from the energies of collinear orders, with the relaxed crystal held. 14 runs were made, in cells of up to 28 atoms. The k-meshes have 24 to 36 points.", "The Curie–Weiss temperature is much rougher than an ordering temperature, and can have the wrong sign where couplings compete.", "A coupling's neighbours are the number of such pairs that an atom of its first site has, on average.", "With the same couplings, quantum spins S would have mean-field and Curie–Weiss temperatures (S + 1)/S times as large as these classical ones.", "With a U the couplings and magnons may still be too strong. Classical spins order too low, which can hide that in the temperature.", "The values leave out spin–orbit coupling.", "The remaining notes are on the crystal's structure and ground state.", "In our tests on five chlorides and bromides, the gap in r²SCAN with a U was up to 1.5 eV too narrow. We have tested no fluoride, whose gap may be several eV too narrow.", "With spin–orbit coupling a gap in r²SCAN+U is usually too narrow, so it needn't be nearer the real one than the gap without.", "r²SCAN+U can choose the wrong magnetic order, or give one to a crystal that really has none."], "caution": "Some of these results are doubtful; see the notes after them.", "values": {"neel_temperature_K": 29, "mean_field_temperature_K": 72, "curie_weiss_temperature_K": -76, "model_keeps_the_order": true, "magnon_bandwidth_meV": 7.4, "fastest_magnon_speed_km_per_s": 3.3, "mean_spins_with_what_they_induce_μB": {"Mn": 5.0}, "chief_couplings": [{"pair": "Mn–Mn", "distance_Å": 4.21, "neighbours": 4, "spins": "opposed", "J_meV": -4.78}, {"pair": "Mn–Mn", "distance_Å": 5.95, "neighbours": 4, "spins": "parallel", "J_meV": -0.15}, {"pair": "Mn–Mn", "distance_Å": 7.54, "neighbours": 8, "spins": "half opposed", "J_meV": 0.01}, {"pair": "Mn–Mn", "distance_Å": 8.42, "neighbours": 4, "spins": "parallel", "J_meV": 0.0}]}, "structure": {"cell": {"a": 4.211, "c": 13.863}, "sites": [["Tl", "4e", 0, 0, 0.35], ["Mn", "2a", 0, 0, 0], ["F", "4c", 0, 0.5, 0], ["F", "4e", 0, 0, 0.1521]], "relaxed_in": "r²SCAN+U (U = 1.7 eV on Mn)", "starting_structure": "a guess, made by putting other elements into another crystal's structure, and relaxing or resizing it with learned potentials"}, "ground_state": {"method": "r²SCAN+U", "program": "dft", "energy_above_hull_meV_per_atom": 18, "magnetic_order": "antiferromagnetic"}, "notes_on_the_results": {"notes": ["They are fitted to E = −Σ J e·e over pairs of unit vectors, so a positive J favours parallel spins. There are 4 couplings, out to 8.4 Å, which take in those of longer bonds. The fit misses the energies by 0.00 meV per spin, where those energies span 19 meV per spin.", "All of one atom's couplings add up to: Mn +18.5 meV. In such a sum each counts as positive where it favours this order. In the model, parallel spins lie 19 meV per spin above this order, with the structure held.", "In the model this order is stable against every small turn, so no spiral, canting or other order lies lower.", "In one direction its order has next to no stiffness, since its layers or chains are hardly coupled or since couplings cancel, and a lone layer or chain of such spins never quite orders. So the Monte Carlo's figure is only an estimate: the temperature at which the order spreads across the finite sample that was simulated, or across one of its layers. Whether and where the real crystal orders would depend on its anisotropy and on quantum fluctuations, which are left out.", "The magnons are from linear spin-wave theory without anisotropy. The long waves' speed in the slowest direction couldn't be settled."]}, "run_times": {"this_property": ["r²SCAN+U single point, 10 runs (spin-polarised): from 8 s (14 atoms, 36 k-points) to 56 s (28 atoms, 24 k-points) on 4 vCPUs (Intel Xeon), summing to 3.8 min.", "r²SCAN+U single point, 4 runs (28 atoms, 24 k-points, spin-polarised): 9 to 17 s each on 16 vCPUs (Intel Xeon), summing to 48 s.", "UppASD, classical Heisenberg Monte Carlo temperature scan with the model's ground state and spin waves (2 spins and 20 couplings per cell, supercells of some thousands of spins): 33 s on 16 vCPUs (Intel Xeon).", "Together these used 37 vCPU-minutes."]}}